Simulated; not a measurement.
{"formula": "IrCuZn2", "space_group": "Pmmn", "property": "Mössbauer parameters", "of": {"nucleus": "193Ir"}, "method": {"name": "r²SCAN", "program": "dft", "known_error": "These runs use's own PAW data, which differ from the ground state's."}, "notes": ["Spin–orbit coupling is left out, which can move the gradients at and beside Ir. In our tests it moved some heavy elements' by next to nothing, and Bi's in Bi₂Se₃ by over half."], "values": {"sites": {"Ir": {"isomer_shift_mm_per_s": -0.33, "quadrupole_splitting_mm_per_s": -0.87, "Vzz_1e21_V_per_m2": -5.6, "asymmetry": 0.21, "Vzz_axis": "along b (towards a neighbouring Cu)"}}}, "structure": {"origin_choice": 2, "cell": {"a": 4.294, "b": 5.414, "c": 4.508}, "sites": [["Ir", "2a", 0.25, 0.25, 0.1855], ["Cu", "2b", 0.25, 0.75, 0.1822], ["Zn", "4e", 0.25, 0.0004, 0.686]], "relaxed_in": "r²SCAN", "starting_structure": "a calculated one from the Open Quantum Materials Database"}, "ground_state": {"method": "r²SCAN", "program": "dft", "energy_above_hull_meV_per_atom": 25, "magnetic_order": "none"}, "notes_on_the_results": {"notes": ["The parameters are for atoms at rest. Velocities are for the γ ray of 73 keV. The splitting has the sign of eQVzz, for the ground level's tabulated quadrupole moment Q of +751 mb (Stone, IAEA, INDC(NDS)-0833, 2021).", "By Löwdin's projections in the DFT code, Ir's d orbitals hold 8.63 electrons, and dxy + dx²−y² − (dxz + dyz)/2 − dz² is +0.02, with z along the axis of Vzz. These counts move charge from anions to cations, so they compare only between sites with like neighbours, and to about 0.03 electron. A positive imbalance makes Vzz more positive, but uneven p orbitals, which aren't counted, often outweigh it.", "The isomer shift is against Ir metal, from the density at the nucleus by a straight line that is fitted to the measured shifts of 7 sites. So few sites make the known error itself unsure, and five of them are complex ions, which we calculated in salts of our own choice.", "The remaining notes are on the crystal's structure and ground state.", "The crystal lies 25 meV per atom above another structure of this formula, one from Alexandria in space group P4/mmm."]}, "run_times": {"this_property": ["r²SCAN single point with electric field gradients (8 atoms, 3,696 k-points): 43 s on 4 vCPUs (Intel Xeon).", "r²SCAN single point with electric field gradients on a coarser k-mesh as a check (8 atoms, 1,760 k-points): 30 s on 4 vCPUs (Intel Xeon).", "r²SCAN single point (8 atoms, 864 k-points): 27 s on 4 vCPUs (Intel Xeon).", "Together these used 6.7 vCPU-minutes."]}}